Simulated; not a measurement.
{"formula": "Ca2FeN2", "space_group": "C2/m", "property": "core-level binding energy in X-ray photoemission", "of": {"line": "Ca 2p3/2"}, "method": {"name": "HSE06 without the valence electrons' spin–orbit coupling, with a core electron taken out of one atom in a supercell of 60 atoms, and the valence electrons relaxed (ΔSCF)", "program": "dft", "known_error": "In our tests without moments, this calculation in HSE06 missed 25 measured lines of B to Ti by 0.45 eV on average, mostly on the low side."}, "notes": ["The spins were started in the crystal's antiferromagnetic order.", "Counted from the valence band's top, an energy tells as much of that top as of the atom's charge, and a spectrum that is counted from the Fermi level would lie higher.", "The sites of Ca are numbered as the structure lists them, and a value without a site is the mean over its atoms.", "The energies are the calculation's own, with no measured line to set their scale. In the supercell, the DFT code's search for a lower state of the electrons was off. Satellites, vibrations and surfaces are left out.", "The remaining notes are on the crystal's structure and ground state.", "r²SCAN can choose the wrong magnetic order, or give one to a crystal that really has none."], "caution": "The crystal's structure or ground state is in some doubt; see the notes after the results.", "structure": {"cell": {"a": 10.835, "b": 4.957, "c": 6.778, "beta": 121}, "sites": [["Ca", "4i", 0.0393, 0, 0.2653], ["Ca", "4i", 0.3222, 0, 0.907], ["Fe", "4i", 0.3706, 0, 0.376], ["N", "4i", 0.1876, 0, 0.1117], ["N", "4i", 0.4797, 0, 0.698]], "relaxed_in": "r²SCAN", "starting_structure": "a calculated one from the Materials Project"}, "values": {"binding_energy_from_the_valence_band_top_eV": 343.93, "binding_energy_from_the_valence_band_top_by_site_eV": {"Ca1": 344.02, "Ca2": 343.85}, "counted_from": "the valence band's top"}, "ground_state": {"method": "r²SCAN", "program": "dft", "energy_above_hull_meV_per_atom": 0, "magnetic_order": "antiferromagnetic"}, "notes_on_the_results": {"notes": ["The same calculation in plain r²SCAN gives a mean of 347.02 eV. Part of that difference is the core's own, and alike in all of the element's crystals.", "The hole leaves the supercell charged. The DFT code adds 0.26 eV for its periodic images, with the electrons' permittivity of 6.6 to 9.7 that it gives in PBEsol+U.", "The remaining notes are on the crystal's structure and ground state.", "Without a U, the gap in r²SCAN of a compound with moments on an open d shell can be several times too narrow."]}, "run_times": {"this_property": ["HSE06 single point (20 atoms, 24 k-points, spin-polarised): 34 s on 16 vCPUs (AMD EPYC).", "PBEsol+U DFPT permittivity and Born charges with their ground state (20 atoms, 120 k-points, further k-points of its own for the field's response, spin-polarised): 3.0 min on 16 vCPUs (AMD EPYC).", "pydefect, image-charge correction: 2 s on 4 vCPUs (AMD EPYC).", "HSE06 ΔSCF core-level binding energy from a ground state and a core-hole run, 2 runs (60 atoms, 8 k-points, spin-polarised): 55 to 58 min each on 32 vCPUs (AMD EPYC).", "r²SCAN single point (20 atoms, 24 k-points, spin-polarised): 16 s on 4 vCPUs (AMD EPYC).", "r²SCAN ΔSCF core-level binding energy from a ground state and a core-hole run, 2 runs (60 atoms, 8 k-points, spin-polarised): 2.6 to 3.1 min each on 16 vCPUs (AMD EPYC).", "Together these used 63 vCPU-hours."]}}